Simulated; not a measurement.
{"formula": "Gd2CI2", "space_group": "P-3m1", "property": "electric field gradients and quadrupole couplings", "method": {"name": "r²SCAN+rVV10", "program": "dft", "known_error": "In our tests on 74 crystals, none a known magnet or with a U, 83 quadrupole couplings lay typically 10% from the measured ones, but small ones can be far off, and in four salts with nearly degenerate d orbitals Fe's Mössbauer splittings were mostly 1.6 to 3 times too large."}, "notes": ["The gradients are for atoms at rest. Vzz is the tensor's principal value of largest size. A coupling is the size of eQVzz/h, for the isotope's tabulated quadrupole moment Q (Stone, IAEA, INDC(NDS)-0833, 2021).", "Spin–orbit coupling is left out, which can move the gradients at and beside Gd and I. In our tests it moved some heavy elements' by next to nothing, and Bi's in Bi₂Se₃ by over half.", "The gradient at Gd is less sure than the known error says: in our tests on three metals, Gd's was 0.4 to 1.6 times the measured one.", "The gradients are those of the magnetic state, whose order, uneven filling of the orbitals or slight distortion can give a site a gradient or an asymmetry that the structure's symmetry forbids. Where it makes a site's atoms differ, the largest is given. An NQR line leaves out the hyperfine field of that order, which would split it.", "The remaining notes are on the crystal's structure and ground state.", "With spin–orbit coupling a gap in r²SCAN+rVV10 is usually too narrow, so it needn't be nearer the real one than the gap without.", "r²SCAN+rVV10 can choose the wrong magnetic order, or give one to a crystal that really has none."], "caution": "The crystal's structure or ground state is in some doubt; see the notes after the results.", "structure": {"cell": {"a": 3.896, "c": 10.536}, "sites": [["Gd", "2d", "1/3", "2/3", 0.1266], ["C", "1a", 0, 0, 0], ["I", "2d", "1/3", "2/3", 0.6672]], "relaxed_in": "r²SCAN+rVV10", "starting_structure": "a guess, made by putting other elements into a known structure and scaling its cell"}, "values": {"sites": {"Gd": {"Vzz_1e21_V_per_m2": 1.67, "asymmetry": 0.21, "isotope": "155Gd", "quadrupole_coupling_size_MHz": 51.4, "highest_NQR_line_MHz": 25.9}, "C": {"Vzz_1e21_V_per_m2": 0.184, "asymmetry": 0.14}, "I": {"Vzz_1e21_V_per_m2": 10.6, "asymmetry": 0.0, "Vzz_axis": "along c", "isotope": "127I", "quadrupole_coupling_size_MHz": 177, "highest_NQR_line_MHz": 53.1}}}, "ground_state": {"method": "r²SCAN+rVV10", "program": "dft", "energy_above_hull_meV_per_atom": 52, "magnetic_order": "antiferromagnetic", "kind_of_order_is_decided_in_this_method": false}, "notes_on_the_results": {"notes": ["By Löwdin's projections, I's p orbital along the axis of Vzz holds 1.73 electrons, and the two across it 1.76 each on average. These counts move charge from anions to cations, so they compare only between sites with like neighbours, and to about 0.03 electron. In our tests an imbalance of under 0.2 electron followed the gradient poorly.", "The remaining notes are on the crystal's structure and ground state.", "The magnetic order is undecided, since the lowest states are too close to rank with confidence.", "The gap depends on the order: in r²SCAN+rVV10 and on the same k-points, another state, with a net moment of 14.0 μB per formula unit, has a gap that is 0.53 eV narrower.", "At its size, the gap in r²SCAN+rVV10 is typically 20 to 40% too narrow, by our tests, and can be under half the real one."]}, "run_times": {"this_property": ["r²SCAN+rVV10 single point with electric field gradients (10 atoms, 200 k-points, spin-polarised): 44 s on 16 vCPUs (Intel Xeon).", "r²SCAN+rVV10 single point (10 atoms, 200 k-points, spin-polarised): 85 s on 16 vCPUs (Intel Xeon).", "Together these used 34 vCPU-minutes."]}}